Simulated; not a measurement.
{"molecule": "RhCp(cod)", "what": "How (1,5-cyclooctadiene)(cyclopentadienyl)rhodium ionises, takes up an electron and breaks into ions, in the gas", "formula": "C13H17Rh", "ligands": {"Cp": "cyclopentadienyl", "cod": "1,5-cyclooctadiene"}, "about": "Each species is calculated as one molecule in vacuum, in its lowest form found. Molecules are chosen to fill series, and some have never been made.", "series": ["The ions of Rh(cod)X, in the gas", "The ions of RhCpL (L neutral), in the gas", "Ions by the loss of X from Rh(cod)X, in the gas", "Ions by the loss of Cp from RhCpL (L neutral), in the gas", "Ions by the loss of cod from Rh(cod)X, in the gas", "Ions by the loss of L from RhCpL (L neutral), in the gas"], "method": {"program": "PySCF 2.15.1, with density fitting. Our own code converges most of its orbitals, by direct minimisation, moves the atoms, and does some of its sums in a faster order.", "structures": "Relaxed in ωB97X-D3(BJ) and def2-TZVP (def2-SVP on C and H past 12 atoms), with core potentials beyond Kr, and with diffuse s and p functions for an anion. Differences of its forces gave the harmonic vibrations. Hirshfeld's charges and spins rest on spherical, spin-restricted Hartree–Fock atoms in their ground configurations, with fractional fillings.", "search": "A neutral's shapes, conformers and spins were searched with the learned potential OrbMol-v2, and then with DFT. Each ion was relaxed in its likely spins, first in def2-SVP, from the neutral's structure, from forms that the potential proposed and, with up to 8 atoms, from stretched and bent ones. It's the lowest form that any start reached, even if its bonds changed. Other isomers weren't searched for, and may lie lower.", "energies": "Differences of single points on those structures, with all electrons and scalar relativity (X2C), in x2c-TZVPPall with diffuse s, p and d functions (on H, x2c-TZVPall with a diffuse s). Each electronic state is the lowest found in ωB97X-D3(BJ), and the other methods start from it. Open shells are unrestricted, and so is a singlet where that was found to lower it. The main method is ωB97M-V, whose VV10 term is added after convergence, and B2GP-PLYP is a double hybrid. Each species has the spin that is lowest in ωB97M-V, unless all three other functionals put another lower. PBE0, and r²SCAN more so, tend to spread a hole or an extra electron too widely, which makes such ions too stable. An anion counts only if it holds its electron, in ωB97M-V and at its own structure, since the energy of one that doesn't depends on the basis.", "shared_terms": "Every method's value includes the same spin–orbit shift, from two-component X2C with Boettger's screening, in a split-valence basis, with 30% exact and 70% non-collinear Slater exchange, whose spin part is scaled where a transition metal's spin would otherwise change. In tests that scaling itself lowered a state by up to 0.14 eV (2% of an ionisation energy), and which states had it isn't recorded. The shift can also miss much of a degenerate level's lowering, which matters most in small radicals of heavy metals. Adiabatic values and thresholds are for 0 K, with the same unscaled zero-point energies. Vertical ones have none. An affinity is positive where the anion lies below the neutral.", "neutrals_whose_search_was_refined_in_PBE0-D3(BJ)_in_dft": ["RhCp(cod)", "Rh(cod)", "Cp", "RhCp", "cod"]}, "checks_against_measurements": ["On 24 measured vertical ionisation energies of transition metals' compounds (d⁰ and d¹⁰ halides and oxides, metallocenes and two carbonyls), ωB97M-V is off by a mean of 0.22 eV (2.3%), which passes the limit of 5% that was set beforehand, as do its trends. It had no case like this one, so this counts as unchecked.", "On 23 measured adiabatic ionisation energies of transition metals' compounds (small oxides, carbonyls, Cp compounds and three monofluorides), ωB97M-V is off by a mean of 0.22 eV (2.9%), which passes the limit of 5% that was set beforehand, as do its trends. It had no case like this one, so this counts as unchecked.", "On 36 measured adiabatic electron affinities of transition metals' compounds (mostly oxides and carbonyls, with only two halides), ωB97M-V is off by a mean of 0.20 eV (9.8%), which passes the limit of 12% that was set beforehand, as do its trends. It had no case like this one, so this counts as unchecked.", "On 14 measured vertical detachment energies (two thirds of them of metal halides' closed-shell anions), ωB97M-V is off by a mean of 0.13 eV (2.7%), but that is too few to judge. It gave no value for 1 more. Its mean signed error is -2.0%, and its largest is 0.22 eV. Its differences between related molecules are 17% off, and 5 of the 5 that are clearly not zero have the right sign. The other methods' mean errors are PBE0-D3(BJ) 11.1% on 14, r²SCAN-D4 15.0% on 14, B2GP-PLYP-D3(BJ) 5.4% on 14, CCSD(T) 1.2% on 14.", "On 16 measured thresholds of dissociative ionisation (of halomethanes, three hydrides and three carbonyls), ωB97M-V is off by a mean of 0.25 eV (2.1%), which passes the limit of 3% that was set beforehand, as do its trends. It had no case like this one, so this counts as unchecked.", "Vertical affinities and the other thresholds have no check of their own."], "check_of_the_search": "120 of these molecules, of up to 25 atoms, were drawn at random and calculated again from other starts, with twice the search. Of 63 main-group ones, 59 kept their ionisation energies and adiabatic affinity within 0.05 eV (about 0.5% of an ionisation energy), and in 1 a value changed by over 0.2 eV or only one search found the ion. Of 57 with a transition metal, 54 kept their ionisation energies and adiabatic affinity within 0.05 eV (about 0.5% of an ionisation energy), and in none a value changed by over 0.2 eV or only one search found the ion.", "check_in_a_second_code": "Psi4 1.11 repeated ωB97M-V's single points for 56 small molecules drawn at random, from its own first guess and with no search for the electronic state. Of 99 adiabatic ionisation energies and affinities, 88 agree within 0.02 eV (about 0.2% of an ionisation energy, or 1% of an affinity), and 9 differ by over 0.1 eV. In 8 of those Psi4's total energies are the higher, as they would be if it stopped in a higher state. The median difference is 0.3 meV. ", "doubts": ["Some of these results are doubtful; see the notes after them."], "ionisation": {"vertical_ionisation_energy": {"eV": {"ωB97M-V": 7.04, "PBE0-D3(BJ)": 6.92, "r²SCAN-D4": 6.88, "B2GP-PLYP-D3(BJ)": 7.04}, "agreement": "They agree on its sign, and span 0.16 eV (2% of ωB97M-V's).", "of_which_eV": {"spin–orbit": -0.01}}, "adiabatic_ionisation_energy": {"eV": {"ωB97M-V": 6.5, "PBE0-D3(BJ)": 6.49, "r²SCAN-D4": 6.51, "B2GP-PLYP-D3(BJ)": 6.74}, "agreement": "They agree on its sign, and span 0.25 eV (4% of ωB97M-V's).", "of_which_eV": {"zero-point": 0.02, "spin–orbit": -0.01}}, "the_ion's_relaxation_from_the_neutral's_structure_in_ωB97M-V_eV": -0.56, "the_orbital_that_is_emptied_in_ωB97M-V": {"percent_on": {"C 2p": 69, "Rh 4d": 24}, "rms_radius_Å": 2.2, "without_that_electron_it_is_a": "doublet"}}, "attachment": {"adiabatic_electron_affinity": {"eV": {"ωB97M-V": -0.26, "PBE0-D3(BJ)": -0.28, "r²SCAN-D4": -0.15, "B2GP-PLYP-D3(BJ)": -0.37}, "agreement": "They agree on its sign, and span 0.22 eV (85% of ωB97M-V's).", "of_which_eV": {"zero-point": 0.19, "spin–orbit": 0.0}}, "anion's_vertical_detachment_energy": {"eV": {"ωB97M-V": 0.28, "PBE0-D3(BJ)": 0.25, "r²SCAN-D4": 0.26, "B2GP-PLYP-D3(BJ)": 0.22}, "agreement": "They agree on its sign, and span 0.06 eV (21% of ωB97M-V's).", "of_which_eV": {"spin–orbit": 0.0}}, "the_extra_electron's_orbital_in_the_relaxed_anion_in_ωB97M-V": {"percent_on": {"Rh 4d": 51, "C 2p": 41}, "rms_radius_Å": 2.1, "without_that_electron_it_is_a": "singlet"}, "notes": ["At the neutral's structure, RhCp(cod)⁻ isn't bound in these calculations, so no vertical affinity is given.", "In ωB97M-V the anion lies above the neutral and a free electron, so it's at best metastable."]}, "breaking": {"a_threshold_is": "The least energy that an electron has to bring, for two parts at rest in their lowest forms. An ion can appear later than that, since no barrier or rate of breaking is calculated, and attachment happens only at the molecule's resonances, which aren't calculated either. A negative threshold means that the step gives out energy. To break a bond into neutrals or an ion pair, an electron usually has to excite the molecule first, which can take several eV more than the energy given. Only the breaks that are listed were calculated, and another, such as one within a ligand or the loss of H2 or HX, may need less.", "breaks": [{"parts": [{"species": "Rh(cod)", "name": "(1,5-cyclooctadiene)rhodium", "spins": {"Rh(cod)": "doublet", "Rh(cod)⁺": "singlet", "Rh(cod)⁻": "singlet"}, "in_ωB97M-V_eV": {"adiabatic ionisation energy": 5.95, "adiabatic electron affinity": 0.02}}, {"species": "Cp", "name": "cyclopentadienyl radical", "spins": {"Cp": "doublet", "Cp⁺": "triplet", "Cp⁻": "singlet"}, "in_ωB97M-V_eV": {"adiabatic ionisation energy": 8.32, "adiabatic electron affinity": 1.78}}], "thresholds": [{"bond dissociation energy at 0 K": "RhCp(cod) → Rh(cod) + Cp", "eV": {"ωB97M-V": 3.93, "PBE0-D3(BJ)": 3.87, "r²SCAN-D4": 3.89, "B2GP-PLYP-D3(BJ)": 4.31}, "agreement": "They agree on its sign, and span 0.44 eV (11% of ωB97M-V's).", "of_which_eV": {"zero-point": -0.25, "spin–orbit": 0.0}}, {"dissociative ionisation": "e⁻ + RhCp(cod) → Rh(cod)⁺ + Cp + 2 e⁻", "eV": {"ωB97M-V": 9.88, "PBE0-D3(BJ)": 9.79, "r²SCAN-D4": 9.8, "B2GP-PLYP-D3(BJ)": 10.25}, "agreement": "They agree on its sign, and span 0.46 eV (5% of ωB97M-V's).", "of_which_eV": {"zero-point": -0.18, "spin–orbit": 0.0}, "dissociation_energy_of_RhCp(cod)⁺_into_these_in_ωB97M-V_eV": 3.38}, {"dissociative ionisation": "e⁻ + RhCp(cod) → Rh(cod) + Cp⁺ + 2 e⁻", "eV": {"ωB97M-V": 12.25, "PBE0-D3(BJ)": 12.12, "r²SCAN-D4": 12.09, "B2GP-PLYP-D3(BJ)": 12.49}, "agreement": "They agree on its sign, and span 0.40 eV (3% of ωB97M-V's).", "of_which_eV": {"zero-point": -0.17, "spin–orbit": 0.0}, "dissociation_energy_of_RhCp(cod)⁺_into_these_in_ωB97M-V_eV": 5.74}, {"dissociative attachment": "e⁻ + RhCp(cod) → Rh(cod)⁻ + Cp", "eV": {"ωB97M-V": 3.91, "PBE0-D3(BJ)": 3.89, "r²SCAN-D4": 3.79, "B2GP-PLYP-D3(BJ)": 4.01}, "agreement": "They agree on its sign, and span 0.22 eV (6% of ωB97M-V's).", "of_which_eV": {"zero-point": -0.35, "spin–orbit": 0.0}, "dissociation_energy_of_RhCp(cod)⁻_into_these_in_ωB97M-V_eV": 3.65}, {"dissociative attachment": "e⁻ + RhCp(cod) → Rh(cod) + Cp⁻", "eV": {"ωB97M-V": 2.15, "PBE0-D3(BJ)": 2.14, "r²SCAN-D4": 2.2, "B2GP-PLYP-D3(BJ)": 2.47}, "agreement": "They agree on its sign, and span 0.33 eV (15% of ωB97M-V's).", "of_which_eV": {"zero-point": -0.24, "spin–orbit": 0.0}, "dissociation_energy_of_RhCp(cod)⁻_into_these_in_ωB97M-V_eV": 1.88}, {"ion pair": "e⁻ + RhCp(cod) → Rh(cod)⁺ + Cp⁻ + e⁻", "eV": {"ωB97M-V": 8.1, "PBE0-D3(BJ)": 8.05, "r²SCAN-D4": 8.11, "B2GP-PLYP-D3(BJ)": 8.42}, "agreement": "They agree on its sign, and span 0.37 eV (5% of ωB97M-V's).", "of_which_eV": {"zero-point": -0.18, "spin–orbit": 0.0}}]}, {"parts": [{"species": "RhCp", "name": "(cyclopentadienyl)rhodium", "spins": {"RhCp": "triplet", "RhCp⁺": "doublet", "RhCp⁻": "quartet"}, "in_ωB97M-V_eV": {"adiabatic ionisation energy": 6.57, "adiabatic electron affinity": 0.5}}, {"species": "cod", "name": "1,5-cyclooctadiene", "spins": {"cod": "singlet", "cod⁺": "doublet"}, "in_ωB97M-V_eV": {"adiabatic ionisation energy": 8.54}, "notes": ["No form of cod⁻ was found that holds its electron and lies less than 1 eV above cod, in ωB97X-D3(BJ) and without zero-point energy."]}], "thresholds": [{"bond dissociation energy at 0 K": "RhCp(cod) → RhCp + cod", "eV": {"ωB97M-V": 3.38, "PBE0-D3(BJ)": 3.61, "r²SCAN-D4": 3.92, "B2GP-PLYP-D3(BJ)": 4.19}, "agreement": "They agree on its sign, and span 0.81 eV (24% of ωB97M-V's).", "of_which_eV": {"zero-point": -0.12, "spin–orbit": -0.01}}, {"dissociative ionisation": "e⁻ + RhCp(cod) → RhCp⁺ + cod + 2 e⁻", "eV": {"ωB97M-V": 9.94, "PBE0-D3(BJ)": 10.16, "r²SCAN-D4": 10.4, "B2GP-PLYP-D3(BJ)": 10.62}, "agreement": "They agree on its sign, and span 0.68 eV (7% of ωB97M-V's).", "of_which_eV": {"zero-point": -0.12, "spin–orbit": -0.02}, "dissociation_energy_of_RhCp(cod)⁺_into_these_in_ωB97M-V_eV": 3.44}, {"dissociative ionisation": "e⁻ + RhCp(cod) → RhCp + cod⁺ + 2 e⁻", "eV": {"ωB97M-V": 11.91, "PBE0-D3(BJ)": 11.95, "r²SCAN-D4": 12.16, "B2GP-PLYP-D3(BJ)": 12.71}, "agreement": "They agree on its sign, and span 0.80 eV (7% of ωB97M-V's).", "of_which_eV": {"zero-point": -0.18, "spin–orbit": -0.01}, "dissociation_energy_of_RhCp(cod)⁺_into_these_in_ωB97M-V_eV": 5.41}, {"dissociative attachment": "e⁻ + RhCp(cod) → RhCp⁻ + cod", "eV": {"ωB97M-V": 2.87, "PBE0-D3(BJ)": 2.98, "r²SCAN-D4": 3.14, "B2GP-PLYP-D3(BJ)": 3.57}, "agreement": "They agree on its sign, and span 0.70 eV (24% of ωB97M-V's).", "of_which_eV": {"zero-point": -0.14, "spin–orbit": -0.01}, "dissociation_energy_of_RhCp(cod)⁻_into_these_in_ωB97M-V_eV": 2.61}, {"ion pair": "e⁻ + RhCp(cod) → RhCp⁻ + cod⁺ + e⁻", "eV": {"ωB97M-V": 11.41, "PBE0-D3(BJ)": 11.32, "r²SCAN-D4": 11.38, "B2GP-PLYP-D3(BJ)": 12.09}, "agreement": "They agree on its sign, and span 0.77 eV (7% of ωB97M-V's).", "of_which_eV": {"zero-point": -0.21, "spin–orbit": -0.01}}]}], "notes": ["In ωB97M-V the lowest dissociative ionisation here is e⁻ + RhCp(cod) → Rh(cod)⁺ + Cp + 2 e⁻, at 9.88 eV. It's the lowest in the other methods too.", "In ωB97M-V the lowest dissociative attachment here is e⁻ + RhCp(cod) → Rh(cod) + Cp⁻, at 2.15 eV. It's the lowest in the other methods too."]}, "structures": [{"species": "RhCp(cod)", "spin": "singlet", "in_ωB97X-D3(BJ)": {"parts": [{"part": "Rh", "count": 1, "Hirshfeld_charge_e": 0.35}, {"part": "Cp", "count": 1, "distances_Å": {"Rh–C": [2.208, 2.234, 2.261, 2.283, 2.289]}, "Hirshfeld_charge_e": -0.14}, {"part": "cod", "count": 1, "distances_Å": {"Rh–C": [2.091, 2.094, 2.1, 2.106]}, "Hirshfeld_charge_e": -0.22}], "angles_degrees": {"Cp–Rh–cod": [179]}, "zero_point_energy_eV": 7.351, "atoms_Å": "Rh 0.000 0.000 0.000; C 1.347 -1.581 -0.963; C 0.636 -2.136 0.160; C 1.065 -1.473 1.345; C 1.952 -0.431 0.936; C 2.165 -0.537 -0.485; H 1.251 -1.904 -1.999; H -0.063 -2.971 0.112; H 0.749 -1.694 2.363; H 2.454 0.275 1.599; H 2.819 0.097 -1.083; C -2.102 1.851 1.227; C -2.810 0.520 0.939; C -2.070 -0.306 -0.099; C -1.608 0.189 -1.347; C -1.857 1.620 -1.818; C -0.682 2.542 -1.460; C 0.042 2.080 -0.208; C -0.594 1.740 1.016; H -2.303 2.161 2.265; H -2.505 2.658 0.595; H -3.862 0.680 0.635; H -2.844 -0.076 1.865; H -2.279 -1.381 -0.046; H -1.484 -0.550 -2.146; H -2.798 1.993 -1.385; H -2.012 1.623 -2.909; H 0.049 2.527 -2.284; H -1.013 3.594 -1.358; H 1.081 2.423 -0.138; H 0.011 1.839 1.923"}}, {"species": "RhCp(cod)⁺", "spin": "doublet", "⟨S²⟩_in_ωB97M-V": 0.75, "starts_relaxed": {"by the learned potential": 30, "by DFT": 2}, "in_ωB97X-D3(BJ)": {"parts": [{"part": "Rh", "count": 1, "Hirshfeld_charge_e": 0.42, "Hirshfeld_spin": 0.56}, {"part": "Cp", "count": 1, "distances_Å": {"Rh–C": [2.183, 2.183, 2.228, 2.23, 2.232]}, "Hirshfeld_charge_e": 0.22, "Hirshfeld_spin": 0.28}, {"part": "cod", "count": 1, "distances_Å": {"Rh–C": [2.203, 2.226, 2.229, 2.242]}, "Hirshfeld_charge_e": 0.35, "Hirshfeld_spin": 0.16}], "angles_degrees": {"Cp–Rh–cod": [164]}, "zero_point_energy_eV": 7.368, "atoms_Å": "Rh 0.000 0.000 0.000; C 2.096 -0.332 0.512; C 1.797 -1.183 -0.593; C 0.733 -2.047 -0.196; C 0.469 -1.819 1.202; C 1.305 -0.763 1.636; H 2.852 0.452 0.531; H 2.240 -1.124 -1.588; H 0.264 -2.811 -0.816; H -0.260 -2.352 1.811; H 1.335 -0.340 2.640; C -2.170 1.538 -1.562; C -0.918 2.430 -1.450; C -0.081 2.191 -0.213; C -0.557 1.897 1.057; C -2.022 1.867 1.464; C -2.654 0.468 1.380; C -2.192 -0.353 0.198; C -1.942 0.114 -1.083; H -2.478 1.500 -2.617; H -3.017 1.975 -1.017; H -1.206 3.496 -1.491; H -0.272 2.263 -2.326; H 0.967 2.501 -0.291; H 0.167 1.969 1.876; H -2.580 2.590 0.854; H -2.099 2.227 2.500; H -2.408 -0.097 2.292; H -3.756 0.543 1.360; H -2.291 -1.437 0.316; H -1.821 -0.646 -1.864"}}, {"species": "RhCp(cod)⁻", "spin": "doublet", "⟨S²⟩_in_ωB97M-V": 0.76, "starts_relaxed": {"by the learned potential": 26, "by DFT": 2}, "in_ωB97X-D3(BJ)": {"parts": [{"part": "Rh", "count": 1, "Hirshfeld_charge_e": 0.32, "Hirshfeld_spin": 0.71}, {"part": "Cp", "count": 1, "distances_Å": {"Rh–C": [2.317, 2.45, 2.451, 2.705, 2.709]}, "Hirshfeld_charge_e": -0.61, "Hirshfeld_spin": 0.17}, {"part": "cod", "count": 1, "distances_Å": {"Rh–C": [2.113, 2.118, 2.138, 2.15]}, "Hirshfeld_charge_e": -0.71, "Hirshfeld_spin": 0.11}], "angles_degrees": {"Cp–Rh–cod": [179]}, "zero_point_energy_eV": 7.157, "atoms_Å": "Rh 0.000 0.000 0.000; C -2.300 0.828 -0.175; C -2.121 -0.431 -0.827; C -1.372 -0.201 -2.021; C -1.151 1.208 -2.134; C -1.714 1.835 -1.004; H -2.853 0.998 0.750; H -2.519 -1.391 -0.493; H -1.090 -0.957 -2.756; H -0.579 1.701 -2.924; H -1.660 2.901 -0.767; C 0.757 -0.598 2.853; C 1.855 0.387 2.393; C 1.565 0.997 1.022; C 2.059 0.434 -0.189; C 2.870 -0.850 -0.266; C 2.244 -2.018 0.530; C 0.723 -1.927 0.622; C 0.054 -1.296 1.700; H 1.179 -1.326 3.580; H -0.014 -0.030 3.403; H 1.953 1.192 3.143; H 2.836 -0.118 2.378; H 1.391 2.082 1.026; H 2.236 1.127 -1.025; H 2.918 -1.138 -1.330; H 3.922 -0.693 0.058; H 2.676 -2.060 1.545; H 2.528 -2.973 0.053; H 0.173 -2.711 0.085; H -0.961 -1.645 1.934"}}], "notes_on_the_results": {"doubts": ["The double hybrid lies 0.68 eV outside the other functionals' range for e⁻ + RhCp(cod) → RhCp⁻ + cod⁺ + e⁻. Either side may be wrong, as where one determinant describes a species badly.", "The methods disagree on the spin of Rh(cod)⁻: the triplet is lower in PBE0-D3(BJ) and r²SCAN-D4, by up to 0.18 eV. The relaxed Rh(cod)⁻ is taken as the singlet in every method."]}, "run_times": ["ωB97X-D3(BJ) relaxations of a neutral species, with its vibrations, and its single points in four functionals and with spin–orbit coupling, and its ions at that structure, its Hartree–Fock orbitals and its dipole in small fields, in PySCF (31 atoms): 2,935 s on 16 vCPUs (AMD EPYC).", "search over the ions' shapes, conformers and spins, with the learned potential OrbMol-v2, 5 runs (10 to 31 atoms): 28 to 323 s each on 4 vCPUs (AMD EPYC, Intel Xeon).", "ωB97X-D3(BJ) relaxations of a cation, with its vibrations, and its single points in four functionals and with spin–orbit coupling, in PySCF (31 atoms): 4,598 s on 16 vCPUs (AMD EPYC).", "ωB97X-D3(BJ) relaxations of an anion, with its vibrations, and its single points in four functionals and with spin–orbit coupling, in PySCF (31 atoms): 6,771 s on 16 vCPUs (AMD EPYC).", "ωB97X-D3(BJ) relaxations of a neutral species, with its vibrations, and its single points in four functionals and with spin–orbit coupling, and its ions at that structure, its Hartree–Fock orbitals and its dipole in small fields, in PySCF, 3 runs (11 to 21 atoms): 596 to 2,645 s each on 8 vCPUs (AMD EPYC).", "ωB97X-D3(BJ) relaxations of a cation, with its vibrations, and its single points in four functionals and with spin–orbit coupling, in PySCF, 3 runs (11 to 21 atoms): 581 to 1,079 s each on 8 vCPUs (AMD EPYC, Intel Xeon).", "ωB97X-D3(BJ) relaxations of an anion, with its vibrations, and its single points in four functionals and with spin–orbit coupling, in PySCF, 2 runs (11 to 21 atoms): 1,202 to 1,604 s each on 8 vCPUs (AMD EPYC).", "ωB97X-D3(BJ) relaxations of a neutral species, with its vibrations, and its single points in four functionals and with spin–orbit coupling, and its ions at that structure, its Hartree–Fock orbitals and its dipole in small fields, in PySCF (10 atoms): 519 s on 4 vCPUs (AMD EPYC).", "ωB97X-D3(BJ) relaxations of a cation, with its vibrations, and its single points in four functionals and with spin–orbit coupling, in PySCF (10 atoms): 537 s on 4 vCPUs (AMD EPYC).", "ωB97X-D3(BJ) relaxations of an anion, with its vibrations, and its single points in four functionals and with spin–orbit coupling, in PySCF (10 atoms): 441 s on 4 vCPUs (AMD EPYC).", "ωB97X-D3(BJ) relaxations of an anion, in PySCF (20 atoms): 167 s on 8 vCPUs (AMD EPYC)."]}